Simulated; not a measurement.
{"title": "On bare bixbyite In₂O₃(111), one In atom takes 3 Cl and then 2 CH₃CN", "sort": "ligand addition", "process": "A model of a step in thermal atomic layer etching. Materials and reagents are varied systematically, so this pair needn't be a known or workable etch.", "surface": "bare bixbyite In₂O₃(111). The reacting atom is one of the top In atoms, chosen for its low coordination. It starts with 5 O as neighbours.", "notation": "Each energy is that of its equation's right side less the left, so it's negative where energy is released. What isn't in square brackets is a gas.", "series": [{"series": "On oxides, a metal atom takes 3 Cl and then 2 CH₃CN", "what_changes": "the surface", "here": "bare bixbyite In₂O₃(111)"}, {"series": "On the (111) face of a bixbyite oxide, a metal atom takes 3 Cl and then 2 CH₃CN", "what_changes": "the compound", "here": "In₂O₃"}, {"series": "On bare bixbyite In₂O₃(111), one In atom takes 3 Cl and then 2 of a neutral base", "what_changes": "the ligand", "here": "CH₃CN"}, {"series": "On bare bixbyite In₂O₃(111), one In atom takes 3 Cl and then one CH₃CN after another", "what_changes": "their number", "here": 2}], "method": {"slab": "The slab was cut from the bulk crystal, with 3 trilayers, of which the lowest is held. Its back is bare and relaxed. For this record DFT relaxed all but the 40 held atoms of the slab's 120 (In₄₈O₇₂), in a periodic cell of 14.32 by 14.32 Å at 120° (1.78 nm²) that is 27.5 Å high.", "dft": "Plane-wave PAW DFT in our DFT code, with a cutoff of 570 eV (around which the plane waves fade out), the Γ point alone, Gaussian smearing of 0.02 eV and a dipole correction. Each gas is one molecule in a box, at the same cutoff. Structures were converged on r²SCAN+rVV10's own forces, to 0.03 eV/Å unless a doubt says otherwise, by our optimiser, in which a learned potential only chooses the next point. Each energy is then a single point with a search for lower electronic states, magnetic ones included. The values in HSE06-D3(BJ), rev-vdW-DF2, RPBE and ωB97M-V are such single points on r²SCAN+rVV10's structures, and not those methods' own minima or saddles. RPBE has no dispersion term, so can put a state that dispersion binds, as it does a large adsorbed molecule, far too high.", "search": "Each changed surface was searched with the potential PET-MAD-S 1.6, learned from r²SCAN without spin, with D3(BJ) added, in 480 to 720 relaxations from random starts, short hot dynamics, ligands placed anew, hops of anions and hops of protons. Only forms in which every ligand is whole and bonded to the reacting atom, and no other metal atom has moved by over 1.6 Å, were counted. Those counts include a deeper search, from new starts and with more moves of anions, for the surface with 3 Cl and 1 CH₃CN on its In atom and 3 H on its O atoms, the surface with 3 Cl and 2 CH₃CN on its In atom and 3 H on its O atoms and the surface without its In atom and with 3 H in its place. Some of its starts had the Cl and OH where other ligands' searches had put them. The vacancy was also searched without the limit on moves, which gained 0.1 eV at most. More starts were then made from these states' forms and their relatives' (with other ligands, or more or fewer, on this slab or a like one), and most were first relaxed and ranked with a second learned potential. Such a start led DFT to the given form of [the surface with 3 Cl and 1 CH₃CN on its In atom and 3 H on its O atoms]. This record's counts and times leave out that ranking, and the starts that weren't kept. Molecules' shapes and spins were searched with the learned potential OrbMol-v2. DFT relaxed the lowest one or few of each, and its own lowest is given. A lower form may exist.", "crystal": "The bulk crystal is In₂O₃ in the space group Ia-3, relaxed in r²SCAN+rVV10, with a 3×3×3 mesh of k-points."}, "known_errors": ["This sort of step hasn't been checked against measurements on surfaces.", "A search with twice the effort and another seed led DFT to a form of one of the changed surfaces over 0.1 eV lower in 11 of 46 repeated cases (by up to 1.33 eV). Those repeats were made without any deeper search. On halides, slabs with 1.5 to 2.1 times the atoms changed 12 cases' energies by 0.076 eV on average (2.1% of their mean size), and by at most 0.22. VASP, on the same structures and where it found the same total moments, changed 26 cases' energies by 0.035 eV on average (1.3% of their mean size), and by at most 0.18. A finer k-mesh changed 24 cases' energies by 0.007 eV on average (0.2% of their mean size), and by at most 0.08.", "With two or more ligands on the atom, one search alone can miss a far lower form. ", "Molecules and crystals passed our check of the changes between like cases, against measured or tabulated enthalpies, which include the vibrations that these energies lack. r²SCAN+rVV10's mean errors, with their shares of the enthalpies' mean size, were 0.17 eV (5%) for 19 sublimations of halides, 0.10 eV (9%) for 13 gaseous dimers and adducts, 0.31 eV (33%) for 9 gas reactions that each exchange two to four F for Cl (half of it from InF₃ alone) and 0.33 eV (35%) for 4 reactions that form gaseous acetylacetonates. In the first two groups its values mostly lie above the enthalpies. On r²SCAN+rVV10's structures the four shares were 4, 8, 50 and 52% in HSE06-D3(BJ); 11, 10, 39 and 46% in rev-vdW-DF2; 43, 42, 41 and 53% in RPBE; 4, 5, 35 and 24% in ωB97M-V.", "Energies are electronic ones, extrapolated to no smearing, with no zero-point, thermal or entropy terms and no spin–orbit coupling. They hold for this slab and coverage, and the slab's size wasn't varied for this case.", "These are differences between minima. No barrier was calculated, nor any decomposition of the ligands, and each gas is the one written molecule, though some would condense or form larger ones."], "values": [{"quantity": "energy to take up the last ligand", "definition": "[the surface with 3 Cl and 1 CH₃CN on its In atom and 3 H on its O atoms] + CH₃CN → [the surface with 3 Cl and 2 CH₃CN on its In atom and 3 H on its O atoms]", "eV": {"r²SCAN+rVV10": -0.4, "HSE06-D3(BJ)": -0.52, "rev-vdW-DF2": -0.43, "ωB97M-V": -0.25}}, {"quantity": "energy for the atom to leave with its ligands", "definition": "[the surface with 3 Cl and 2 CH₃CN on its In atom and 3 H on its O atoms] → [the surface without its In atom and with 3 H in its place] + InCl₃(CH₃CN)₂", "eV": {"r²SCAN+rVV10": 3.43, "HSE06-D3(BJ)": 3.45, "rev-vdW-DF2": 2.81, "RPBE": 0.78, "ωB97M-V": 3.42}, "agreement": "The 4 methods with dispersion agree on the sign, and span 0.64 eV, or 19% of r²SCAN+rVV10's value. RPBE, without dispersion, has the same sign as r²SCAN+rVV10."}, {"quantity": "energy of the whole removal from this site", "definition": "[the starting surface] + 3 HCl + 2 CH₃CN → [the surface without its In atom and with 3 H in its place] + InCl₃(CH₃CN)₂", "eV": {"r²SCAN+rVV10": -2.79, "HSE06-D3(BJ)": -2.82, "rev-vdW-DF2": -2.5, "RPBE": -2.34, "ωB97M-V": -2.76}, "agreement": "The 4 methods with dispersion agree on the sign, and span 0.32 eV, or 11% of r²SCAN+rVV10's value. RPBE, without dispersion, has the same sign as r²SCAN+rVV10."}, {"quantity": "energy of the whole removal from the bulk crystal", "definition": "[one In atom's share of the bulk crystal] + 3 HCl + 2 CH₃CN → InCl₃(CH₃CN)₂ + 1.5 H₂O", "eV": {"r²SCAN+rVV10": -1.56, "HSE06-D3(BJ)": -1.68, "rev-vdW-DF2": -1.57, "RPBE": -2.02, "ωB97M-V": -1.58}, "agreement": "The 4 methods with dispersion agree on the sign, and span 0.12 eV, or 8% of r²SCAN+rVV10's value. RPBE, without dispersion, has the same sign as r²SCAN+rVV10."}], "notes": ["In the search for the surface with 3 Cl and 1 CH₃CN on its In atom and 3 H on its O atoms, the learned potential met a form 0.76 eV below the given one, in which a ligand was no longer bonded to the reacting atom, and which DFT didn't calculate. That form was passed over, so the state may be metastable.", "With 3 Cl and 1 CH₃CN, 1 Cl lies under the surface, and no way there was calculated. So that state's energy isn't that of binding on top.", "With 3 Cl and 1 CH₃CN, 2 of the surface's own O have changed site. That state's energy includes this, on which the methods can differ much.", "In the search for the surface with 3 Cl and 2 CH₃CN on its In atom and 3 H on its O atoms, the learned potential met a form 0.67 eV below its own lowest, in which a ligand broke up or bonded to another atom than a metal's, and which DFT didn't calculate. That form was passed over, so the state may be metastable.", "With 3 Cl and 2 CH₃CN, the In atom has moved 4.9 Å from its site, and is already partly removed."], "states": {"about": "All of these are r²SCAN+rVV10's, unless a key names another method. An atom's number is its place in the cell, and a bonded neighbour is any atom within about 1.3 times the sum of the covalent radii. A slab's gap and edges are those of the whole thin slab at its k-points, surface states and underside included, so they aren't the material's own. Where a molecule has no bound empty level, its LUMO is a state of its box. The dipole is the whole cell's, and is positive where its positive end is on top. Numbers differ from state to state. Positions are those of the reacting atom, its ligands and their bonded neighbours, or of the atoms around a vacancy, with the vacuum along +z.", "each": [{"state": "the starting surface", "formula": "In₄₈O₇₂", "bonded_neighbours_Å": {"In107": "O116 2.10, O78 2.13, O109 2.13, O110 2.15, O89 2.30"}, "bonds_that_tie_it_to_the_surface_Å": {"In107": [2.1, 2.13, 2.13, 2.15, 2.3]}, "bader_charges_e": {"In107": 1.91}, "gap_eV": {"r²SCAN+rVV10": 1.42, "HSE06-D3(BJ)": 2.39}, "band_edges_from_the_vacuum_eV": {"r²SCAN+rVV10": {"highest_filled": -6.51, "lowest_empty": -5.09}, "HSE06-D3(BJ)": {"highest_filled": -7.19, "lowest_empty": -4.8}}, "dipole_e_Å": 0.0, "positions_Å": "O78 5.51 3.12 10.99; O89 3.23 4.23 12.35; In107 5.17 3.21 13.09; O109 6.97 2.15 13.48; O110 5.53 5.29 13.48; O116 3.66 1.83 13.58"}, {"state": "the surface with 3 Cl and 1 CH₃CN on its In atom and 3 H on its O atoms", "formula": "In₄₈C₂H₆NO₇₂Cl₃", "other_starts_relaxed_by_dft_lie_higher_by_eV": [0.59, 0.6, 0.92, 0.98, 1.01, 1.11], "bonded_neighbours_Å": {"In107": "O116 2.05, O110 2.08, O89 2.29, N127 2.36, Cl126 2.61, Cl124 2.82", "H121": "O109 0.96", "H122": "O78 0.96", "H123": "O120 0.96"}, "bonds_that_tie_it_to_the_surface_Å": {"In107": [2.05, 2.08, 2.29]}, "ligands'_bonds_to_metal_atoms_Å": ["Cl: Cl124–In99 2.82, Cl124–In106 2.64, Cl124–In107 2.82", "Cl: Cl125–In102 2.69, Cl125–In105 2.81, Cl125–In107 3.07", "Cl: Cl126–In55 2.62, Cl126–In60 2.62, Cl126–In63 3.02, Cl126–In107 2.61", "CH₃CN: N127–In107 2.36"], "rise_from_its_starting_place_Å": 0.77, "bader_charges_e": {"In107": 1.89, "Cl124": -0.65, "Cl125": -0.7, "Cl126": -0.69, "N127": -1.36, "sum over the ligands": -1.98}, "gap_eV": {"r²SCAN+rVV10": 1.45, "HSE06-D3(BJ)": 2.42}, "dipole_e_Å": 0.52}, {"state": "the surface with 3 Cl and 2 CH₃CN on its In atom and 3 H on its O atoms", "formula": "In₄₈C₄H₉N₂O₇₂Cl₃", "other_starts_relaxed_by_dft_lie_higher_by_eV": [0.74, 0.76, 0.84, 0.98], "bonded_neighbours_Å": {"In107": "O113 2.16, N133 2.23, N127 2.30, Cl126 2.36, Cl124 2.59, Cl125 2.69", "H121": "O110 0.97", "H122": "O116 0.96", "H123": "O109 0.99"}, "bonds_that_tie_it_to_the_surface_Å": {"In107": [2.16]}, "ligands'_bonds_to_metal_atoms_Å": ["Cl: Cl124–In96 2.55, Cl124–In107 2.59", "Cl: Cl125–In99 2.54, Cl125–In107 2.69", "Cl: Cl126–In107 2.36", "CH₃CN: N127–In107 2.30", "CH₃CN: N133–In107 2.23"], "rise_from_its_starting_place_Å": 2.66, "bader_charges_e": {"In107": 1.87, "Cl124": -0.65, "Cl125": -0.66, "Cl126": -0.62, "N127": -1.37, "N133": -1.42, "sum over the ligands": -1.79}, "gap_eV": {"r²SCAN+rVV10": 1.5, "HSE06-D3(BJ)": 2.49}, "band_edges_from_the_vacuum_eV": {"r²SCAN+rVV10": {"highest_filled": -6.38, "lowest_empty": -4.88}, "HSE06-D3(BJ)": {"highest_filled": -7.1, "lowest_empty": -4.61}}, "dipole_e_Å": 0.13, "positions_Å": "In96 5.38 -2.80 12.70; In99 7.22 0.03 12.85; In107 5.60 -0.86 15.74; O109 7.02 2.21 13.26; O110 5.51 5.53 13.54; O113 5.30 -0.68 13.61; O116 3.36 1.67 13.90; H121 5.46 4.64 13.15; H122 4.20 2.14 13.82; H123 6.48 2.58 12.51; Cl124 5.30 -3.37 15.18; Cl125 8.19 -0.51 15.14; Cl126 6.19 -1.25 17.99; N127 5.72 1.42 15.98; C128 6.12 2.49 16.07; C129 6.62 3.84 16.17; H130 5.99 4.51 15.57; H131 7.64 3.89 15.79; H132 6.61 4.15 17.22; N133 3.44 -0.55 16.23; C134 2.33 -0.26 16.33; C135 0.97 0.15 16.53; H136 0.72 0.96 15.83; H137 0.83 0.48 17.56; H138 0.31 -0.69 16.31"}, {"state": "CH₃CN", "formula": "C₂H₃N", "bader_charges_e": {"N1": -1.26}}, {"state": "the surface without its In atom and with 3 H in its place", "formula": "In₄₇H₃O₇₂", "other_starts_relaxed_by_dft_lie_higher_by_eV": [0.07, 0.17], "bonded_neighbours_Å": {"H120": "O108 1.00", "H121": "O109 0.97", "H122": "O115 0.96", "O108": "H120 1.00, In106 2.19, In99 2.20", "O78": "In60 2.15, In55 2.18, In63 2.21", "O89": "In102 2.10, In105 2.11, In63 2.19", "O109": "H121 0.97, In104 2.14, In102 2.18", "O115": "H122 0.96, In93 2.16, In105 2.16"}, "gap_eV": {"r²SCAN+rVV10": 1.46, "HSE06-D3(BJ)": 2.44}, "dipole_e_Å": 0.03, "positions_Å": "O78 5.58 3.09 11.04; O89 3.15 4.25 12.43; O108 6.95 2.18 13.29; O109 5.50 5.57 13.58; O115 3.37 1.67 13.91; H120 6.40 2.57 12.55; H121 5.46 4.63 13.36; H122 4.22 2.13 13.91"}, {"state": "InCl₃(CH₃CN)₂", "formula": "InC₄H₆N₂Cl₃", "bonded_neighbours_Å": {"In1": "Cl4 2.35, Cl3 2.35, Cl2 2.35, N5 2.38, N11 2.39"}, "bader_charges_e": {"In1": 1.77, "Cl2": -0.63, "Cl3": -0.63, "Cl4": -0.63, "N5": -1.33, "N11": -1.33}, "homo_lumo_gap_eV": {"r²SCAN+rVV10": 5.57, "HSE06-D3(BJ)": 6.41}, "positions_Å": "In1 8.95 7.61 11.43; Cl2 7.10 6.27 10.85; Cl3 9.65 9.33 9.98; Cl4 10.09 7.24 13.45; N5 10.40 6.09 10.32; C6 11.09 5.34 9.78; C7 11.96 4.41 9.10; H8 12.48 4.92 8.29; H9 12.69 4.01 9.80; H10 11.37 3.59 8.69; N11 7.49 9.14 12.54; C12 6.78 9.87 13.07; C13 5.90 10.79 13.74; H14 4.87 10.44 13.66; H15 6.18 10.86 14.80; H16 5.98 11.78 13.29"}, {"state": "HCl", "formula": "HCl", "bonded_neighbours_Å": {"H1": "Cl2 1.28"}, "bader_charges_e": {"H1": 0.29, "Cl2": -0.29}}, {"state": "H₂O", "formula": "H₂O", "bonded_neighbours_Å": {"H1": "O2 0.96"}, "bader_charges_e": {"H1": 0.57, "O2": -1.14}}]}, "run_times": ["r²SCAN+rVV10 relaxation in our DFT code, with the learned potential PET-MAD choosing the steps, 19 runs (120 to 138 atoms): 43 to 697 s each on 16 vCPUs (AMD EPYC, AMD EPYC 9755, Intel Xeon).", "r²SCAN+rVV10 single point in our DFT code, with a search for lower electronic states, 19 runs (120 to 138 atoms): 70 to 300 s each on 16 vCPUs (AMD EPYC, AMD EPYC 9755, AMD EPYC 9R45, Intel Xeon, Intel Xeon 6975P-C).", "search for low forms with the learned potential PET-MAD and D3(BJ), 25 runs (122 to 150 atoms): 722 to 8,213 s each on 16 vCPUs (AMD EPYC, Intel Xeon).", "search for low forms with the learned potential PET-MAD and D3(BJ), 2 runs (120 to 122 atoms): 1,525 to 2,192 s each on 32 vCPUs (AMD EPYC).", "rev-vdW-DF2 single point in our DFT code, with a search for lower electronic states, 5 runs (120 to 138 atoms): 56 to 230 s each on 16 vCPUs (AMD EPYC, AMD EPYC 9755, Intel Xeon).", "RPBE single point in our DFT code, with a search for lower electronic states, 5 runs (120 to 138 atoms): 35 to 128 s each on 16 vCPUs (AMD EPYC, AMD EPYC 9755, Intel Xeon).", "HSE06-D3(BJ) single point in our DFT code, with a search for lower electronic states, 3 runs (120 to 132 atoms): 15 to 20 s each on one H100.", "ωB97M-V single point in our DFT code, with a search for lower electronic states, 2 runs (120 to 122 atoms): 31 to 50 s each on one H200.", "ωB97M-V single point in our DFT code, with a search for lower electronic states, 2 runs (122 to 132 atoms): 39 to 41 s each on one H100.", "HSE06-D3(BJ) single point in our DFT code, with a search for lower electronic states (138 atoms): 874 s on 16 vCPUs (Intel Xeon).", "ωB97M-V single point in our DFT code, with a search for lower electronic states (138 atoms): 4,190 s on 16 vCPUs (Intel Xeon).", "search for a molecule's low forms with the learned potential OrbMol-v2, 4 runs (2 to 16 atoms): 8 to 56 s each on 8 vCPUs (AMD EPYC).", "r²SCAN+rVV10 relaxation of a molecule in our DFT code, with the learned potential OrbMol-v2 choosing the steps, 4 runs (2 to 16 atoms): 13 to 204 s each on 16 vCPUs (AMD EPYC, Intel Xeon).", "r²SCAN+rVV10 single point of a molecule in our DFT code, with a search for lower electronic states, 3 runs (2 to 6 atoms): 32 to 62 s each on 8 vCPUs (AMD EPYC, Intel Xeon).", "rev-vdW-DF2 single point of a molecule in our DFT code, with a search for lower electronic states, 3 runs (2 to 6 atoms): 18 to 24 s each on 8 vCPUs (AMD EPYC).", "RPBE single point of a molecule in our DFT code, with a search for lower electronic states, 3 runs (2 to 6 atoms): 9 to 12 s each on 8 vCPUs (AMD EPYC).", "HSE06-D3(BJ) single point of a molecule in our DFT code, with a search for lower electronic states, 3 runs (2 to 6 atoms): 17 to 26 s each on 8 vCPUs (AMD EPYC).", "a run of our DFT code that needed more memory (6 atoms): 226 s on 8 vCPUs (Intel Xeon).", "ωB97M-V single point of a molecule in our DFT code, with a search for lower electronic states, 2 runs (6 to 16 atoms): 77 to 423 s each on 16 vCPUs (AMD EPYC, Intel Xeon).", "HSE06-D3(BJ) single point in our DFT code, with a search for lower electronic states (122 atoms): 17 s on one H200.", "r²SCAN+rVV10 single point of a molecule in our DFT code, with a search for lower electronic states (16 atoms): 69 s on 16 vCPUs (Intel Xeon).", "rev-vdW-DF2 single point of a molecule in our DFT code, with a search for lower electronic states (16 atoms): 48 s on 16 vCPUs (Intel Xeon).", "RPBE single point of a molecule in our DFT code, with a search for lower electronic states (16 atoms): 22 s on 16 vCPUs (AMD EPYC).", "HSE06-D3(BJ) single point of a molecule in our DFT code, with a search for lower electronic states (16 atoms): 202 s on 16 vCPUs (Intel Xeon).", "ωB97M-V single point of a molecule in our DFT code, with a search for lower electronic states, 2 runs (2 to 3 atoms): 60 to 66 s each on 8 vCPUs (AMD EPYC).", "r²SCAN+rVV10 single point of the bulk crystal in our DFT code, with a search for lower electronic states (40 atoms): 20 s on 16 vCPUs (AMD EPYC).", "rev-vdW-DF2 single point of the bulk crystal in our DFT code, with a search for lower electronic states (40 atoms): 20 s on 16 vCPUs (Intel Xeon).", "RPBE single point of the bulk crystal in our DFT code, with a search for lower electronic states (40 atoms): 14 s on 16 vCPUs (Intel Xeon).", "HSE06-D3(BJ) single point of the bulk crystal in our DFT code, with a search for lower electronic states (40 atoms): 23 s on one H100.", "ωB97M-V single point of the bulk crystal in our DFT code, with a search for lower electronic states (40 atoms): 45 s on one H200."]}